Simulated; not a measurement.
{"formula": "Ca3N2", "space_group": "C2/m", "property": "Seebeck coefficient against doping and temperature", "of": {"carriers": "electrons"}, "method": {"name": "Boltzmann equation at a constant relaxation time, on r²SCAN's bands with spin–orbit coupling", "program": "The DFT code and BoltzTraP2 26.3.1", "known_error": "In our only tests with gaps over 1 eV in r²SCAN, on three oxides and TiCoSb, whose gaps reach 2.2 eV, it fell short of all 14 measured coefficients, typically by a third. Our checks add no k-points between the lines that a note describes, so a value can occasionally be off by several times what they show, above all where many bands cross near an edge, as in a supercell."}, "notes": ["Each mass is that of one parabolic band with as many electrons and the same conductivity or Seebeck coefficient.", "The values without an axis are for grains of all orientations side by side. In so low a symmetry the axes are the conductivity's principal ones, which are found anew at each doping and temperature.", "While one sign of carrier conducts, the coefficient depends on how the relaxation time changes with energy, and not on its length. The second set of values has scattering in proportion to the density of states, which in doped crystals missed measurements by more, nearly always falling short, and sometimes had the wrong sign.", "Doping only moves the Fermi level in the static crystal's bands, which is crude at 10²¹ per cm³. Phonon drag and polarons are left out, and whether the crystal can be so doped or so heated isn't calculated.", "The remaining notes are on the crystal's structure and ground state.", "A real form can lie above another if it is made at high pressure or temperature. DFT can also misrank two forms, as r²SCAN puts rutile above anatase, and hcp Co above bcc.", "The gap in r²SCAN is typically 20 to 30% too narrow, by our tests."], "caution": "The crystal's structure or ground state is in some doubt; see the notes after the results.", "structure": {"cell": {"a": 14.872, "b": 3.777, "c": 9.299, "beta": 100.51}, "sites": [["Ca", "2a", 0, 0, 0], ["Ca", "4i", 0.0302, 0, 0.6597], ["Ca", "4i", 0.2904, 0, 0.3791], ["Ca", "4i", 0.3278, 0, 0.0346], ["Ca", "4i", 0.3732, 0, 0.7216], ["N", "4i", 0.141, 0, 0.4881], ["N", "4i", 0.1825, 0, 0.1305], ["N", "4i", 0.4692, 0, 0.1885]], "relaxed_in": "r²SCAN", "starting_structure": "a calculated one from the Materials Project"}, "values": {"net_doping_per_cm3": [1e+18, 1e+19, 1e+20, 1e+21], "seebeck_coefficient_microvolt_per_K": {"300 K": [-347, -163, -46, -49], "600 K": [-440, -248, -98, -76], "900 K": [-515, -321, -162, -102]}, "seebeck_coefficient_with_scattering_by_density_of_states_microvolt_per_K": {"300 K": [-300, -123, -23, 129], "600 K": [-387, -196, -47, 88], "900 K": [-446, -252, -83, 52]}, "seebeck_coefficient_by_axis_microvolt_per_K": {"best conducting": {"300 K": [-348, -164, -47, -45], "600 K": [-441, -249, -99, -66], "900 K": [-514, -320, -159, -91]}, "second": {"300 K": [-347, -163, -46, -54], "600 K": [-440, -248, -99, -84], "900 K": [-517, -323, -166, -111]}, "third": {"300 K": [-346, -163, -45, -47], "600 K": [-438, -246, -96, -81], "900 K": [-513, -319, -160, -107]}}, "conductivity_over_relaxation_time_1e18_per_ohm_m_s": {"300 K": [0.086, 0.84, 7.4, 29], "600 K": [0.08, 0.79, 6.8, 26], "900 K": [0.066, 0.65, 5.3, 23]}, "conductivity_over_relaxation_time_by_axis_1e18_per_ohm_m_s": {"best conducting": {"300 K": [0.1, 0.99, 8.8, 35], "600 K": [0.095, 0.93, 8.1, 30], "900 K": [0.078, 0.77, 6.3, 26]}, "second": {"300 K": [0.081, 0.79, 6.9, 30], "600 K": [0.076, 0.74, 6.4, 26], "900 K": [0.063, 0.61, 5.0, 23]}, "third": {"300 K": [0.077, 0.75, 6.5, 24], "600 K": [0.071, 0.7, 5.9, 22], "900 K": [0.058, 0.57, 4.6, 20]}}, "fermi_level_above_the_conduction_band_bottom_eV": {"300 K": [-0.04, 0.04, 0.22, 0.48], "600 K": [-0.13, 0.0, 0.2, 0.45], "900 K": [-0.26, -0.08, 0.14, 0.41]}, "conductivity_mass_in_electron_masses": {"300 K": [0.33, 0.33, 0.38, 0.96], "600 K": [0.35, 0.36, 0.41, 1.1], "900 K": [0.42, 0.43, 0.53, 1.2]}, "seebeck_mass_in_electron_masses": {"300 K": [0.32, 0.32, 0.34, 1.6], "600 K": [0.33, 0.33, 0.38, 1.3], "900 K": [0.39, 0.4, 0.49, 1.2]}, "highest_power_factor_over_relaxation_time_1e10_W_per_m_K2_s": {"300 K": 7.0, "600 K": 15, "900 K": 24}, "doping_at_that_power_factor_per_cm3": {"300 K": 1e+21, "600 K": 1e+21, "900 K": 1e+21}, "seebeck_coefficient_at_that_power_factor_microvolt_per_K": {"300 K": -49, "600 K": -76, "900 K": -102}, "with_a_coefficient_of_at_least_100_microvolt_per_K": {"highest_power_factor_over_relaxation_time_1e10_W_per_m_K2_s": {"300 K": 2.3, "600 K": null}, "doping_at_that_power_factor_per_cm3": {"300 K": 2e+19, "600 K": null}, "seebeck_coefficient_at_that_power_factor_microvolt_per_K": {"300 K": -132, "600 K": null}}, "gap_of_these_bands_eV": 1.92}, "ground_state": {"method": "r²SCAN", "program": "dft", "energy_above_hull_meV_per_atom": 39, "magnetic_order": "none"}, "notes_on_the_results": {"notes": ["The bands have a gap of 1.92 eV, against a gap of 1.92 eV without spin–orbit coupling.", "Within 0.3 eV of their bottom, the conduction bands have minima at Γ (one valley).", "The sums count the calculated bands' states within 1.2 eV of the band edges, with BoltzTraP2's limit on the Fermi function's argument (fd._FD_XMAX) set to 60. For the second set, our script finds the mean squared velocity at each energy in bins of 0.005 meV, on up to eight randomly shifted k-meshes.", "BoltzTraP2 interpolated the bands from 1,549 k-points that symmetry leaves distinct, and misses further points near the edges by about 3 meV. The crystal's lattice planes lie up to 9.1 Å apart, so each k-point near a band edge was put on a line of 16 across the zone, at right angles to those planes. As a check, the sums were repeated with lines of half as many, and with a Fourier series that is smoother from one line to the next, each time with other random shifts. That changes the given tables of Seebeck coefficients and conductivities by 3% or less, with a coefficient's size taken as at least 86 μV/K and at most 500. Any that it changes by over 5%, or doesn't give, is null, as is an axis's coefficient wherever its conductivity is. So is any mass or power factor that rests on one, or itself changes by over 10%, or whose best doping isn't settled.", "The highest power factor is sought among the dopings of 10¹⁷ to 10²¹ per cm³ that give the coefficient the carriers' own sign, and leave the Fermi level within 0.5 eV of the gap. At 300, 600 and 900 K it is still rising at one of those limits. At 300 and 600 K its coefficient is under 100 μV/K in size, so the carriers' own conduction of heat would leave a poor thermoelectric.", "The remaining notes are on the crystal's structure and ground state.", "The crystal lies 39 meV per atom above another structure of this formula, one from the Materials Project in space group Ia-3."]}, "run_times": {"this_property": ["r²SCAN+SOC single point with band energies, 3 runs (15 atoms, 36 k-points): from 20 s (bands at 40 k-points) to 31 s (bands at 99 k-points) on 16 vCPUs (AMD EPYC), summing to 75 s.", "r²SCAN+SOC single point with band energies, 6 runs (15 atoms, 36 k-points, bands at 234 k-points): 49 s to 4.8 min each on 16 vCPUs (Intel Xeon), summing to 15 min.", "BoltzTraP2, band interpolation and Boltzmann transport, 3 runs (15 atoms, 17 bands): from 14 s (785 irreducible k-points) to 25 s (1,549 irreducible k-points) on 4 vCPUs (AMD EPYC), summing to 62 s.", "BoltzTraP2, band interpolation and search for valleys (15 atoms, 17 bands, 151 irreducible k-points): 3 s on 4 vCPUs (AMD EPYC).", "Together these used 4.5 vCPU-hours."]}}